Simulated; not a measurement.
{"formula": "Cu3Mg(OH)6Cl2", "space_group": "P-3m1", "property": "sound speeds, the Debye temperature, and rough estimates of the thermal conductivity", "method": {"name": "Christoffel's equation for sound, starting from the crystal as relaxed in r²SCAN+rVV10", "program": "dft", "run_in": "r²SCAN+rVV10", "by_quantity": ["Debye temperature, longitudinal speed of sound, transverse speed of sound: r²SCAN+rVV10, from the elastic constants"], "in_general": "The elastic constants, from strained cells in the ground state's own method, give the speeds and the Debye temperature. Cahill's model gives the conductivity of a glass, and Slack's formula a rough one for the crystal, with no scattering calculated and the anharmonicity guessed from Poisson's ratio. In our test on 51 measured crystals, with r²SCAN's elastic constants, Slack's was typically off by a factor of 2.6, either way. The ground state's own program gives the stresses. Our own scripts fit the elastic constants to them, and apply the published formulas."}, "values": {"longitudinal_sound_speed_of_a_polycrystal_in_km/s": 5.16, "shear_sound_speed_of_a_polycrystal_in_km/s": 2.92, "Debye_mean_of_the_sound_speeds_in_km/s": 3.21, "highest_sound_speed_in_any_direction_in_km/s": 5.85, "lowest_sound_speed_in_any_direction_in_km/s": 2.51, "acoustic_impedance_of_a_polycrystal_in_MRayl": 17.5, "Debye_temperature_from_the_elastic_constants_in_K": 435, "least_lattice_thermal_conductivity_at_300_K_by_Cahill's_model_in_W/(m_K)": 1.11, "lattice_thermal_conductivity_at_300_K_by_Slack's_formula_in_W/(m_K)": 2.5}, "structure": {"cell": {"a": 6.196, "c": 5.717}, "sites": [["Cu", "3e", 0.5, 0, 0], ["Mg", "1a", 0, 0, 0], ["O", "6i", 0.1753, 0.8247, 0.1586], ["H", "6i", 0.2, 0.8, 0.3226], ["Cl", "2d", "1/3", "2/3", 0.628]], "relaxed_in": "r²SCAN+rVV10", "starting_structure": "a measured one from the Crystallography Open Database"}, "notes_on_the_results": {"notes": ["Sound, from the elastic constants by the DFT code's r²SCAN+rVV10: in a polycrystal 5.16 km/s lengthwise and 2.92 in shear, from a bulk modulus of 51.5 GPa, a shear modulus of 29.0 GPa and a density of 3.39 g/cm³. Its acoustic impedance is 17.5 MRayl.", "The three waves' speeds in km/s are 5.85, 3.36 and 2.51 along a; 4.51, 2.52 and 2.52 along c. Over all directions they range from 2.51 to 5.85.", "Debye temperature: 435 K, from a mean speed of 3.21 km/s, which is over the single crystal's directions and weights the slowest waves most.", "Cahill's model gives 1.11 W/(m K) at 300 K for the conductivity that its lattice would have as a glass, which is roughly the least that it could have.", "Slack's formula gives 2.5 W/(m K) at 300 K, for 18 atoms in the primitive cell and a Grüneisen parameter of 1.56, which is only guessed from Poisson's ratio, 0.26. No scattering of phonons was calculated."]}, "run_times": {"this_calculation": ["r²SCAN+rVV10 relaxation in a fixed cell for the elastic constants, 5 runs (18 atoms, 5×5×5 k-mesh, spin-polarised): from 9 s (1 step) to 25 s (5 steps) on 16 vCPUs (AMD EPYC), summing to 99 s."]}}